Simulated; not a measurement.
{"formula": "YbPO4", "space_group": "I4_1/amd", "property": "relaxed structure and ground state", "method": {"name": "PBEsol", "program": "dft", "in_general": "The crystal is relaxed with density functional theory in a plane-wave PAW code, using PBEsol, a GGA functional, with spin. DFT starts from a learned potential's guess (PET-MAD or PET-OMat) where that lies near the starting structure, and from the starting structure too where the guess goes far. A few collinear magnetic orders are tried wherever a moment survives, and the relaxation keeps the starting symmetry unless such an order lowers it. All this is at 0 K, for perfectly ordered crystals, without zero-point energy, spin–orbit coupling, a Hubbard U or long-range dispersion forces.", "caveats": ["PBEsol puts Yb's filled 4f levels too high, which narrows the gap of a compound of divalent Yb or closes it, and its volume can be 10% too small.", "The ground state's runs didn't search the filling of the open d or f shell, so a state of lower energy, perhaps with a gap, may have been missed."]}, "notes": ["PBEsol puts Yb's filled 4f levels too high, which narrows the gap of a compound of divalent Yb or closes it, and its volume can be 10% too small."], "structure": {"origin_choice": 2, "cell": {"a": 6.834, "c": 5.984}, "sites": [["Yb", "4a", 0, 0.75, 0.125], ["P", "4b", 0, 0.25, 0.375], ["O", "16h", 0, 0.0734, 0.2133]], "relaxed_in": "PBEsol", "starting_structure": "a measured one from the Crystallography Open Database", "before_relaxation": {"space_group": "I4_1/amd", "origin_choice": 2, "cell": {"a": 6.809, "c": 5.964}, "sites": [["Yb", "4a", 0, 0.75, 0.125], ["P", "4b", 0, 0.25, 0.375], ["O", "16h", 0, 0.074, 0.215]]}}, "values": {"volume_Å3_per_atom": 11.64, "density_g_per_cm3": 6.37, "formation_energy_eV_per_atom": -2.815, "band_gap_eV": 0.0, "magnetic_order": "ferromagnetic", "net_spin_moment_μB_per_formula_unit": 1.0, "largest_atomic_spin_moment_μB": 0.82}, "measured": ["Measured at an unlisted temperature: a = 6.809 Å and c = 5.964 Å (Ni et al., American Mineralogist 80, 21, 1995; COD 9001660). The relaxed volume is 1.1% larger. In the measured cell, the relaxed fractional coordinates put every atom within 0.02 Å of its measured place."], "notes_on_the_results": {"notes": ["Relaxed YbPO₄: space group I4_1/amd, 12 atoms in the primitive cell, 11.64 Å³ per atom, 6.37 g/cm³", "Neighbours: Yb has 8 O (4 at 2.27 and 4 at 2.36 Å) [distorted YbO₈ triangular dodecahedron]. P has 4 O at 1.55 Å. O has 1 P at 1.55 Å and 2 Yb at 2.27 and 2.36 Å. The shortest Yb–Yb distance is 3.73 Å.", "Formation energy: −2.815 eV per atom, from fcc Yb (space group Fm-3m), black P (space group Cmce; measured enthalpies start from red P or else from white P, which lies higher) and O₂ molecules.", "Magnetism: ferromagnetic, with a net moment of 1.00 μB per formula unit (μ₀M = 0.167 T). The moments within atomic spheres, whose radii are about 0.4 of each atom's shortest bond and so grow with it, are Yb 0.82, O 0.04 μB.", "This is the lowest state found from 12 collinear starts. On the structure relaxed from parallel spins, rougher runs with fewer k-points give the states these energies in meV per Yb, by the share of Yb–Yb pairs that are opposed: parallel, 0; 1/4 at 3.73 Å, 1/4 at 5.64 Å and half at 5.68 Å, +13.3; 1/4 at 3.73 Å, 3/4 at 5.64 Å and half at 5.68 Å, +21; half at 3.73 Å, half at 5.64 Å and all at 5.68 Å, +25; all at 3.73 Å, all at 5.64 Å and none at 5.68 Å, +55. An order that turns over less often, as with two layers up and two down, or unevenly, as with one spin in four, lies closer to parallel spins, at +13.3 meV per Yb in the rougher runs, but isn't counted as the best other state. The list leaves out further states, from +26 up.", "Band gap (PBEsol): none, so it is a metal. The density of states at the Fermi level, averaged over about 0.1 eV, is 1.61 per eV per atom. Its spin polarisation is 100%, in favour of the minority spin. It is a half-metal: the majority spin has a gap of 5.95 eV, with the Fermi level 0.41 eV above the gap's lower edge."]}, "run_times": {"this_calculation": ["PBEsol single point, 14 runs: from 5 s (12 atoms, 4×4×4 k-mesh, spin-polarised) to 58 s (12 atoms, 5×5×5 k-mesh, spin-polarised, light settings) on 4 vCPUs (AMD EPYC), summing to 4.1 min.", "PBEsol single point, 4 runs (spin-polarised, light settings): from 19 s (24 atoms, 96 k-points) to 28 s (24 atoms, 108 k-points) on 16 vCPUs, summing to 93 s.", "PBEsol relaxation, 2 runs (12 atoms, 256 k-points, spin-polarised): 47 s (7 steps) and 77 s (9 steps) on 16 vCPUs.", "PBEsol single point with band energies (12 atoms, 9×9×9 k-mesh, bands at 150 k-points, spin-polarised): 10 s on 16 vCPUs (AMD EPYC).", "PBEsol single point with band energies (12 atoms, 9×9×9 k-mesh, bands at 8 k-points, spin-polarised): 21 s on 4 vCPUs (AMD EPYC).", "Together these used 78 vCPU-minutes."]}}